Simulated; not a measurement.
{"formula": "RbCaZnF6", "space_group": "Imma", "property": "relaxed structure and formation energy", "method": {"name": "r²SCAN", "program": "dft", "known_error": "On oxides and halides in our tests, it missed measured formation enthalpies by 0.07 eV per atom and volumes by 1% on average. Its competing phases and elements may have used any of our builds. Put on one zero, their energies agreed within 0.13 meV per atom in nine of ten, but about one magnetic run in fifty ended in another state."}, "notes": ["A learned potential took the relaxation's first steps, and DFT finished it. No distortion of lower symmetry was looked for, except any that an order of spins or orbitals brings, so the crystal may be unstable against one.", "The hull is built from a list of measured and predicted phases of these elements, in the same method. Most of those were relaxed by a learned potential and then loosely by DFT, which in a few left the potential's cell as it was.", "A label such as F1 counts that element's sites, in the structure's order.", "The formation energy is relative to bcc Rb, fcc Ca, hcp Zn and F₂ molecules.", "Our list of phases has no other structure of this formula, so none was compared.", "By the formula's charges, its anions' p bands have holes, which r²SCAN tends to spread too far. A real crystal would probably trap those, on single anions or between two, and so have a wider gap.", "r²SCAN can choose the wrong magnetic order, or give one to a crystal that really has none."], "values": {"formation_energy_eV_per_atom": -2.958, "energy_above_hull_meV_per_atom": 31, "cohesive_energy_eV_per_atom": 4.02, "band_gap_eV": 0.44, "gap_is_direct": false, "least_direct_gap_eV": 0.53, "density_g_per_cm3": 3.7, "volume_Å3_per_atom": 15.22, "magnetic_order": "antiferromagnetic", "kind_of_order_is_decided_in_this_method": true, "net_moment_μB_per_formula_unit": 0.0, "dimensions_of_bonding": 3, "is_polar": false, "nearest_neighbours_Å": {"Zn–F": 1.87, "Ca–F": 2.2, "Rb–F": 2.75}, "neighbours": {"Rb": "9 F (1 at 2.75, 4 at 2.90 and 4 at 2.98 Å)", "Ca": "8 F (2 at 2.20, 4 at 2.48 and 2 at 2.49 Å, the nearest two 180° apart)", "Zn": "6 F (4 at 1.87 and 2 at 2.04 Å) [ZnF₆ octahedron, angles 82 to 98°]", "F1": "2 Zn at 2.04 Å (136° apart) and 2 Ca at 2.49 Å", "F2": "2 Ca at 2.20 Å (115° apart) and 1 Rb at 2.75 Å", "F3": "1 Zn at 1.87 Å, 1 Ca at 2.48 Å and 2 Rb at 2.90 and 2.98 Å"}, "shortest_distances_of_other_pairs_Å": {"Ca–Zn": 3.6, "Ca–Ca": 3.7, "Zn–Zn": 3.79, "Rb–Zn": 3.89}, "lowest_mixture_of_other_formulas": [{"formula": "CaF2", "space_group": "Fm-3m", "share_of_atoms": 0.333, "formation_energy_eV_per_atom": -4.245, "structure_is_from": "the Materials Project"}, {"formula": "RbZn2F6", "space_group": "Pnma", "share_of_atoms": 0.333, "formation_energy_eV_per_atom": -2.456, "structure_is_by_analogy": true}, {"formula": "Rb2ZnF5", "space_group": "P4/mmm", "share_of_atoms": 0.296, "formation_energy_eV_per_atom": -2.545, "structure_is_from": "Alexandria"}, {"formula": "F2", "space_group": "C2/c", "share_of_atoms": 0.037, "formation_energy_eV_per_atom": -0.048, "structure_is_from": "the Materials Project"}], "energy_above_that_mixture_meV_per_atom": 31}, "structure": {"cell": {"a": 7.405, "b": 7.571, "c": 9.774}, "sites": [["Rb", "4e", 0, 0.25, 0.6529], ["Ca", "4c", 0.25, 0.25, 0.25], ["Zn", "4a", 0, 0, 0], ["F", "4e", 0, 0.25, 0.079], ["F", "4e", 0, 0.25, 0.3712], ["F", "16j", 0.1792, 0.0323, 0.8669]], "relaxed_in": "r²SCAN", "before_relaxation": {"source": "a calculated one from the Alexandria database", "space_group": "Imma", "cell": {"a": 7.582, "b": 7.673, "c": 10.004}, "sites": [["Rb", "4e", 0, 0.25, 0.6461], ["Ca", "4c", 0.25, 0.25, 0.25], ["Zn", "4a", 0, 0, 0], ["F", "4e", 0, 0.25, 0.0684], ["F", "4e", 0, 0.25, 0.3649], ["F", "16j", 0.1815, 0.0263, 0.8647]]}}, "notes_on_the_results": {"notes": ["Through its 8 F, Ca shares edges with 2 Ca and 4 Zn. Through its 6 F, Zn shares edges with 4 Ca, and corners with 2 Zn (Zn–F–Zn 136°). That count leaves out Rb.", "The band gap is indirect, from Γ to the zone-boundary point k = (0, 0.5, 0.5). The least direct gap lies at a point near k = (0, 0, 0.41). Here k is in the reciprocal axes of the conventional cell."]}, "run_times": {"relaxation_and_ground_state": ["The learned potential PET-MAD, first guess at the structure, which DFT may not use (18 atoms): 11 s on 4 vCPUs (Intel Xeon).", "r²SCAN single point, 4 runs (18 atoms): from 17 s (4×4×4 k-mesh, light settings) to 29 s (45 k-points, spin-polarised) on 4 vCPUs (Intel Xeon), summing to 1.7 min.", "r²SCAN single point, 9 runs (spin-polarised): from 5 s (36 atoms, 36 k-points, light settings) to 39 s (18 atoms, 7×7×7 k-mesh) on 16 vCPUs, summing to 2.6 min.", "r²SCAN relaxation, 2 runs (18 atoms, spin-polarised): 12 s (5×5×5 k-mesh, 6 steps) and 13 s (4×4×4 k-mesh, 4 steps) on 16 vCPUs.", "r²SCAN single point with band energies, 3 runs (18 atoms, 5×5×5 k-mesh, spin-polarised): from 7 s (bands at 17 k-points) to 44 s (bands at 59 k-points) on 16 vCPUs, summing to 87 s.", "Together these used 78 vCPU-minutes."]}}